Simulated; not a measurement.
{"formula": "PdAu2Sn6", "space_group": "C2/m", "property": "optical response and colour of a metal", "method": {"name": "r²SCAN", "program": "dft", "known_error": "In our tests on 21 metals, its reflectance near 633 nm missed the measured one by 4 percentage points in the median, but by 19 to 28 in copper, TiN and AuAl₂, and in an earlier test by 38 in VN."}, "notes": ["The spectrum is that of independent particles, without local fields or spin–orbit coupling. The free electrons' damping isn't calculated, but taken as 0.1 eV. The transitions between bands are smeared by 0.1 eV, and their lifetimes, which would smooth peaks and dips, are left out.", "A reflectance is a flat surface's at normal incidence, and the colour is that of its mirror reflection in daylight. They and ε are means over polarisations. The film is free-standing and has that mean ε, and the sunlight is AM1.5G. The sphere is far smaller than the wavelength, and a value for a range is a mean over photon energy.", "r²SCAN puts the filled d bands of Au too high, so any transitions from them begin too low, in a true metal by some tenths of an eV.", "The lowest plasmon is taken as the first energy at which ε₁ rises through zero with an ε₂ under 2, or under 5 if that zero is sharp. The strongest peak of energy loss can lie far higher. Over 8 eV ε₁ often grazes zero, so the plasmon can be many eV wide, and another zero could have counted. Its energy hasn't been tested against measurement.", "The remaining notes are on the crystal's structure and ground state.", "r²SCAN puts grey tin, the reference for Sn, about 0.1 eV per atom too far below white tin, the metal (against the real difference in Mehl et al., arXiv:2010.07168). So a metal's formation energy can be about 0.1 eV too high for each Sn atom, as our fit to measured intermetallics also finds, with a wide scatter. That changes its energy above the hull only where elemental Sn is a competing phase."], "values": {"unscreened_plasma_energy_of_free_electrons_eV": 4.16, "least_unscreened_plasma_energy_over_polarisations_eV": 4.01, "polarisation_of_plasmon_and_onset": "none, as they are those of the mean ε", "lowest_plasmon_eV": 12.36, "interband_onset_eV": null, "reflectance_percent": {"450 nm": 70, "550 nm": 69, "633 nm": 67, "650 nm": 67}, "permittivity_at_633_nm": {"ε1": -8.8, "ε2": 31}, "interband_ε2": {"0.5 eV": 84, "0.75 eV": 57, "1 eV": 51, "1.25 eV": 42, "1.5 eV": 34, "2 eV": 31, "3 eV": 11, "5 eV": 4.8}, "plasmonic_quality_−ε1/ε2_at_633_nm": 0.28, "colour_CIELAB": {"L*": 87, "a*": -1, "b*": -1, "C*": 1}, "sunlight_absorbed_by_an_opaque_piece_percent": 31, "daylight_through_a_10_nm_film_percent": 14, "width_of_hyperbolic_range_eV": 0.0, "absorption_of_a_small_sphere_in_water_um2_per_um3": {"400 to 700 nm": 12, "700 to 1350 nm": 3.5}, "mean_interband_ε2_from_800_to_2500_nm": 51}, "structure": {"cell": {"a": 13.288, "b": 4.896, "c": 9.402, "beta": 129.89}, "sites": [["Pd", "2a", 0, 0, 0], ["Au", "4i", 0.1521, 0, 0.5794], ["Sn", "4i", 0.0718, 0, 0.7864], ["Sn", "4i", 0.2327, 0, 0.3604], ["Sn", "4i", 0.3736, 0, 0.9785]], "relaxed_in": "r²SCAN", "starting_structure": "a calculated one from the Alexandria database"}, "ground_state": {"method": "r²SCAN", "program": "dft", "energy_above_hull_meV_per_atom": 104, "magnetic_order": "none"}, "notes_on_the_results": {"notes": ["The free electrons' plasma energy is 4.16 eV (4.3 at 14° from a, 4.2 along b and 4.0 at 54° from c). With the transitions between bands, the lowest plasmon lies at 12.36 eV, where the mean ε₁ rises through zero and ε₂, with the free electrons' part, is 0.78.", "The mean ε₂ of the transitions between bands is already over 1 at 0.3 eV, the lowest energy that is looked at, so no onset is given. A clear window, in which it stays under 1 just above the plasmon, is looked for only where the plasmon lies under 5 eV.", "At 633 nm, depending on the polarisation, the reflectance runs from 65 to 72%, a contrast of 7 points.", "The absorption of a small sphere of it in water has no strong, clear peak between 0.5 and 5 eV, but rises to 113 μm² per μm³ by 5 eV. The sphere's plasmon needs ε₁ near −3.5 and a small ε₂.", "From 1.34 eV to 1.86 eV, ε₁ is negative for one polarisation and positive for another, and that is the widest of several such stretches. But to count as hyperbolic it has to be larger in size than ε₂ in both, and no such range is 0.05 eV wide. Within that stretch it comes nearest at 1.64 eV, where ε is −21 + 29i along b and 2.3 + 32i at 62° from a."]}, "run_times": {"this_property": ["r²SCAN single point with independent-particle optics (9 atoms, 288 k-points, 142 bands, k·p interpolation between the k-points): 1.8 min on 16 vCPUs (Intel Xeon)."]}}